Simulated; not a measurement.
{"formula": "Sr2MgGe2O7", "space_group": "P-42_1m", "property": "dielectric response", "method": {"name": "r²SCAN perturbation theory, at 0 K", "program": "dft", "known_error": "In our tests against measurements, in r²SCAN, electronic permittivities of main-group and closed-shell compounds were typically 4% too high (65 crystals), and static ones under 20 were 4% off (85, mostly measured at room temperature)."}, "notes": ["The indices and the reflectance, at normal incidence, hold well below the gap and above the vibrations, and the polarisability is by Clausius and Mossotti's relation. A single permittivity is a mean over directions, and the single index and the reflectance follow from the mean electronic permittivity. The principal indices are listed lowest first, and the birefringence is their spread.", "Tensors have x along a and y in the plane of a and b, and a Born tensor is that of the atom at its site's listed position, with a row for each direction of the field. An element's sites are numbered in the structure's order.", "The listed frequencies are harmonic, at Γ and transverse, with each degenerate set given once. Stability away from Γ wasn't calculated.", "The static permittivity is for a cell that keeps its shape, so it leaves out any part from a piezoelectric strain.", "The remaining notes are on the crystal's structure and ground state.", "The gap in r²SCAN is typically 20 to 30% too narrow, by our tests."], "structure": {"cell": {"a": 8.175, "c": 5.318}, "sites": [["Sr", "4e", 0.1652, 0.6652, 0.4917], ["Mg", "2a", 0, 0, 0], ["Ge", "4e", 0.3572, 0.8572, 0.0505], ["O", "2c", 0, 0.5, 0.817], ["O", "4e", 0.3615, 0.8615, 0.7261], ["O", "8f", 0.0816, 0.1783, 0.7949]], "relaxed_in": "r²SCAN", "starting_structure": "a calculated one from the Materials Project"}, "values": {"static_permittivity": 8.78, "electronic_permittivity": 2.91, "ionic_permittivity": 5.87, "refractive_index": 1.7, "principal_refractive_indices": [1.696, 1.696, 1.723], "birefringence": 0.027, "reflectance_below_the_gap": 0.068, "electronic_polarisability_Å3_per_formula_unit": 16.5, "static_permittivity_tensor": [[9.6, 0, 0], [0, 9.6, 0], [0, 0, 7.13]], "electronic_permittivity_tensor": [[2.88, 0, 0], [0, 2.88, 0], [0, 0, 2.97]], "born_charges_e": [{"site": "Sr", "mean": 2.45, "tensor": [[2.38, 0.34, -0.17], [0.34, 2.38, -0.17], [0.04, 0.04, 2.59]]}, {"site": "Mg", "mean": 1.91, "tensor": [[2.15, -0.06, 0], [0.06, 2.15, 0], [0, 0, 1.42]]}, {"site": "Ge", "mean": 2.88, "tensor": [[2.85, 0.11, 0.07], [0.11, 2.85, 0.07], [-0.04, -0.04, 2.94]]}, {"site": "O1", "mean": -1.96, "tensor": [[-2.11, 0.78, 0], [0.78, -2.11, 0], [0, 0, -1.65]]}, {"site": "O2", "mean": -1.76, "tensor": [[-1.54, -0.1, -0.03], [-0.1, -1.54, -0.03], [0.01, 0.01, -2.21]]}, {"site": "O3", "mean": -1.77, "tensor": [[-1.67, -0.07, 0.06], [-0.18, -2.04, -0.16], [0.06, -0.08, -1.6]]}], "infrared_active_frequencies_cm-1": [68, 107, 118, 124, 152, 156, 188, 191, 212, 223, 235, 245, 292, 293, 321, 347, 418, 422, 501, 515, 538, 542, 727, 736, 767, 768, 797, 861], "permittivity_that_each_adds": [0.01, 1.81, 0.17, 0.08, 0.62, 0.13, 0.17, 0.32, 0.35, 0.04, 0.02, 0.0, 0.49, 0.02, 0.81, 0.08, 0.02, 0.0, 0.02, 0.05, 0.01, 0.21, 0.12, 0.16, 0.1, 0.01, 0.02, 0.02], "other_optical_frequencies_cm-1": [65, 69, 109, 130, 135, 147, 156, 180, 214, 215, 233, 257, 307, 312, 365, 447, 467, 502, 518, 744, 770, 795, 795], "highest_polar_longitudinal_frequency_cm-1": 869}, "measured": ["Measured: static permittivity 8.56 (polycrystal, microwave dielectric measurement)."], "ground_state": {"method": "r²SCAN", "program": "dft", "energy_above_hull_meV_per_atom": 0, "magnetic_order": "none"}, "notes_on_the_results": {"notes": ["Of the 5.87 that the ions add to the mean permittivity, 1.81 comes from the vibration at 107 cm⁻¹ (kinetic energy 60% Sr, 20% Ge and 18% O), 0.81 from that at 321 cm⁻¹ (75% O and 16% Ge) and 0.62 from that at 152 cm⁻¹ (77% Sr and 14% O). The polar vibrations' mean frequency, weighted by what each adds and taken over inverse squares, is 154 cm⁻¹.", "The lowest optical vibration's kinetic energy is 95% Sr, and the highest one's 94% O."]}, "run_times": {"this_property": ["r²SCAN DFPT Γ-point phonons, permittivity and Born charges with their ground state (24 atoms, 24 k-points, further k-points of its own for the field's response): 78 s on 16 vCPUs (AMD EPYC)."]}}